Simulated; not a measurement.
{"formula": "VO(TeO3)", "space_group": "P2_1/c", "property": "electronic permittivity and Born charges", "method": {"name": "HSE06 perturbation theory, with the ions held, on the structure from r²SCAN+U (U = 1 eV on V), in its magnetic order", "program": "dft", "known_error": "In our tests of HSE06 on 15 magnetic insulators, beside four in which it gave no value or didn't finish, the electronic permittivity was typically 6% from the measured one, and no crystal's mean error was much over 10%, except in two compounds of Eu, whose values were 20 and 51% too high."}, "notes": ["The indices and the reflectance, at normal incidence, hold well below the gap and above the vibrations, and the polarisability is by Clausius and Mossotti's relation. A single permittivity is a mean over directions, and the single index and the reflectance follow from the mean electronic permittivity. The principal indices are listed lowest first, and the birefringence is their spread.", "Tensors have x along a and y in the plane of a and b, and a Born tensor is that of the atom at its site's listed position, with a row for each direction of the field. An element's sites are numbered in the structure's order.", "The structure's stability wasn't tested in HSE06.", "The values leave out spin–orbit coupling.", "The remaining notes are on the crystal's structure and ground state.", "r²SCAN+U can choose the wrong magnetic order, or give one to a crystal that really has none.", "A U can give moments to a compound with one d electron that really has none, as it does the metal SrVO₃, and VO₂, whose ions really pair."], "caution": "Some of these results are doubtful; see the notes after them.", "structure": {"cell": {"a": 5.114, "b": 4.944, "c": 12.675, "beta": 106}, "sites": [["V", "4e", 0.1182, 0.2237, 0.067], ["Te", "4e", 0.3223, 0.195, 0.3341], ["O", "4e", 0.0723, 0.0769, 0.2019], ["O", "4e", 0.126, 0.0491, 0.4304], ["O", "4e", 0.2391, 0.548, 0.5142], ["O", "4e", 0.4456, 0.1121, 0.6597]], "relaxed_in": "r²SCAN+U (U = 1 eV on V)", "starting_structure": "a calculated one from the Materials Project"}, "values": {"electronic_permittivity": 4.92, "refractive_index": 2.22, "principal_refractive_indices": [2.158, 2.178, 2.313], "birefringence": 0.155, "reflectance_below_the_gap": 0.143, "electronic_polarisability_Å3_per_formula_unit": 10.4, "electronic_permittivity_tensor": [[4.81, 0, -0.19], [0, 4.66, 0], [-0.19, 0, 5.28]], "born_charges_e": [{"site": "V", "mean": 4.7, "tensor": [[3.75, -0.16, 0.06], [0.16, 5.03, 0.64], [-0.4, 0.81, 5.31]]}, {"site": "Te", "mean": 4.6, "tensor": [[4.96, -0.86, -0.7], [-0.63, 3.96, -0.24], [-0.27, -0.39, 4.87]]}, {"site": "O1", "mean": -2.26, "tensor": [[-1.66, -0.68, -0.09], [-0.61, -1.49, 0.18], [-0.18, -0.02, -3.63]]}, {"site": "O2", "mean": -2.51, "tensor": [[-2.59, -1.18, 1.25], [-0.67, -2.34, -0.35], [1.5, 0.36, -2.6]]}, {"site": "O3", "mean": -2.09, "tensor": [[-1.7, -0.29, -0.23], [-0.32, -2.6, 0.71], [-0.07, 0.99, -1.98]]}, {"site": "O4", "mean": -2.43, "tensor": [[-2.76, 2.08, -0.28], [1.52, -2.56, 0.24], [-0.58, 0.51, -1.97]]}]}, "ground_state": {"method": "r²SCAN+U", "program": "dft", "energy_above_hull_meV_per_atom": 0, "magnetic_order": "ferromagnetic"}, "notes_on_the_results": {"notes": ["Where the gap without exact exchange is narrow or closed, as it is here, HSE06's electronic permittivity can be far off.", "The remaining notes are on the crystal's structure and ground state.", "Another structure of this formula, a measured one (COD 1530411) in space group P2_1/c too but with its atoms arranged differently, lies 10 meV per atom above the crystal.", "The gap depends on the magnetic order: on the k-points of the final runs in r²SCAN+U, an order with opposed spins at +1.2 meV per V has a gap about 0.4 eV wider than the given order's."]}, "run_times": {"this_property": ["HSE06 single point (24 atoms, 32 k-points, spin-polarised): 7.4 min on 16 vCPUs (AMD EPYC).", "HSE06 DFPT permittivity and Born charges with their ground state (24 atoms, 32 k-points, spin-polarised): 76 min on 32 vCPUs (AMD EPYC).", "Together these used 42 vCPU-hours."]}}